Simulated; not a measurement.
{"formula": "Ca2BiO2(AsO4)", "space_group": "Cmc2_1", "property": "point defect", "of": {"defect": "Bi on Ca's site"}, "method": {"name": "DD-RSH-CAM supercell at one k-point, with the atoms held where r²SCAN left them after a search in PBEsol, and corrected for its size", "program": "VASP 6.6.1, with our DFT code for the band gap and the permittivities, and pydefect 0.10.1 for the correction", "known_error": "This sort of defect wasn't checked systematically, but donors' levels deeper than 0.1 eV were 0.4 eV from measured ones on average, and anion vacancies' 0.2 eV."}, "notes": ["Charges from +3 to −3 were calculated, in a supercell of 80 atoms whose images lie 10.5 Å apart. There, at one mean-value k-point, away from Γ, VASP relaxed 27 defect structures with PBEsol, and then, with r²SCAN, the best at each charge that the defect held. A relaxation stops, often at its first step in the second functional, once it is predicted to gain under 4 meV more in the first or 8 meV in the second, and that gain is counted. One that runs out of steps may have up to 50 meV left. The size correction (after Kumagai and Oba) uses a static permittivity of 9.8 to 14.9 by axis.", "Only the nearest neighbours are listed, so longer bonds may be left out.", "In our tests on nine oxides of Zn, Cd or main-group metals, DD-RSH-CAM's gap was always wider than the measured one, by 0.7 eV on average. So this gap may be too wide, and levels may lie nearer one edge or both than is given.", "The remaining notes are on the crystal's structure and ground state.", "With spin–orbit coupling a gap in r²SCAN is usually too narrow, so it needn't be nearer the real one than the gap without."], "caution": "Some of these results are doubtful; see the notes after them.", "structure": {"cell": {"a": 8.872, "b": 11.927, "c": 5.553}, "sites": [["Ca", "8b", 0.1973, 0.1061, 0], ["Bi", "4a", 0, 0.4099, 0.0096], ["As", "4a", 0, 0.1821, 0.4561], ["O", "4a", 0, 0.0522, 0.3276], ["O", "4a", 0, 0.1823, 0.7599], ["O", "8b", 0.1523, 0.4977, 0.7498], ["O", "8b", 0.1566, 0.2447, 0.344]], "relaxed_in": "r²SCAN", "starting_structure": "a measured one from the Crystallography Open Database"}, "values": {"host_band_gap_eV": 5.81, "stable_charges": null, "transition_levels": [{"charges": "+1/-1", "above_valence_band_eV": 4.26, "below_conduction_band_eV": 1.55}, {"charges": "-1/-3", "above_valence_band_eV": null, "below_conduction_band_eV": null}]}, "ground_state": {"method": "r²SCAN", "program": "our DFT code", "energy_above_hull_meV_per_atom": 0, "magnetic_order": "none"}, "notes_on_the_results": {"notes": ["VASP then ran DD-RSH-CAM on five of the defect's structures and on the perfect cell, with the atoms held. Those are the states that were stable in r²SCAN or might become so, and the hybrid hasn't tested any other charge. The valence-band top is the perfect cell's highest level, moved by r²SCAN's step from its k-point to the true top, and the gap of 5.8 eV is DD-RSH-CAM's by our DFT code. These values leave out spin–orbit coupling, which narrows the ground state's gap by 0.35 eV. DD-RSH-CAM's share of exact exchange falls from 100% at short range to 28% at long range, which is the inverse of the crystal's electronic permittivity, and is half way between at 0.4 Å.", "The study in r²SCAN has these doubts. At a charge of −3, but for the move of the conduction-band bottom to HSE06's, electrons are bound hardly more deeply than in the perfect crystal, if at all, and may lie on the host. So that charge isn't counted. Whether a charge more negative than −1 is stable isn't known, since that turns on an energy that this method can't give. The hybrid ran only on its structures, so a level beside a charge of −3 isn't settled here either.", "As the Fermi level rises through the gap, the defect's charge seems to go from +1 to −1, then −3. (+1/−1) lies 4.26 eV above the valence-band top and 1.55 eV below the conduction-band bottom. It takes more than one electron at once, but there the charge 0 lies 0.02 eV higher, so near that a negative U isn't shown. (−1/−3) isn't settled, and came out 4.90 eV above the valence-band top and 0.91 eV below the conduction-band bottom. It takes more than one electron at once (negative U), and there the charge −2 lies 0.12 eV higher.", "Counting from the valence-band top, the study from r²SCAN's energies, in HSE06's gap of 4.5 eV, has (+1/−1) at 3.14 eV; (−1/−3) at 3.66 eV. That puts (+1/−1) 1.39 eV and (−1/−3) 0.87 eV below HSE06's conduction-band bottom. Not all of that study's levels are settled.", "At a charge of +1, it has 7 O at 2.18 to 2.69 Å, where Ca had 7 O at 2.29 to 2.75 Å. At a charge of −1, it has 4 O at 2.14 to 2.58 Å, where Ca had 7 O at 2.29 to 2.75 Å (of which 3 O are now 2.84 to 3.15 Å away), and lies 0.5 Å off the site, and one O atom has moved 1.4 Å off its site. At a charge of −3, it has 6 O at 2.11 to 2.89 Å, where Ca had 7 O at 2.29 to 2.75 Å (of which 1 O is now 2.79 Å away), and lies 0.3 Å off the site, and 2 O atoms have moved 1.2 to 1.3 Å off their sites.", "At a charge of −2, DD-RSH-CAM leaves a force of 1.7 eV/Å, net of any in the perfect cell, on an atom of a localised state that misses being stable by 0.12 eV, so that state might gain up to some tenths of an eV by relaxing.", "The remaining notes are on the crystal's structure and ground state.", "Without spin–orbit coupling, a wide gap in r²SCAN of an oxide of Bi is typically within about 10% of the measured edge of absorption."]}, "run_times": {"this_property": ["Our DFT code, r²SCAN DFPT permittivity and Born charges with their ground state (20 atoms, 36 k-points, further k-points of its own for the field's response): 17 s on 16 vCPUs (AMD EPYC).", "Our DFT code, RPA@r²SCAN dielectric matrix at one q-point with its ground state (20 atoms, 2 k-points, 1,226 empty bands, 150 eV screening cutoff): 29 s on 16 vCPUs (AMD EPYC).", "Our DFT code, DD-RSH-CAM single point (20 atoms, 36 k-points): 1.8 min on 16 vCPUs (AMD EPYC).", "Our DFT code, DD-RSH-CAM's screened stand-in single point with band energies (20 atoms, 36 k-points, bands at 2 k-points): 2.4 min on 16 vCPUs (AMD EPYC).", "Our DFT code, r²SCAN single point (20 atoms, 36 k-points): 14 s on 4 vCPUs (AMD EPYC).", "Our DFT code, HSE06 single point with band energies (20 atoms, 36 k-points, bands at 2 k-points): 82 s on 16 vCPUs (AMD EPYC).", "Our DFT code, r²SCAN single point with band energies (20 atoms, 64 k-points, bands at 4 k-points): 23 s on 4 vCPUs (AMD EPYC).", "Our DFT code, r²SCAN DFPT Γ-point phonons, permittivity and Born charges with their ground state (20 atoms, 36 k-points, further k-points of its own for the field's response): 98 s on 4 vCPUs (AMD EPYC 9R45).", "pydefect, finite-size charge corrections, 32 runs: 2 to 3 s each on 4 vCPUs, summing to 74 s.", "Its runs, timed or not, include those on the perfect crystal, and the semilocal search for the defect's structures."]}}